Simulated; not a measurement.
{"formula": "Ca4La2Bi3O2", "space_group": "I4/mmm", "property": "electric field gradients and quadrupole couplings", "method": {"name": "r²SCAN+rVV10", "program": "dft", "known_error": "In our tests on 74 crystals, 83 quadrupole couplings of various elements lay typically 10% from the measured ones, and within 25% four times in five, though small ones can be far off."}, "notes": ["The gradients are for atoms at rest. Vzz is the tensor's principal value of largest size. A coupling is the size of eQVzz/h, for the isotope's tabulated quadrupole moment Q (Stone, IAEA, INDC(NDS)-0833, 2021, and for Bi arXiv:2503.19488). A site's number counts its element's sites in the structure's order. The gradients are calculated with harder PAW data than usual, which can change the gradients at elements other than Bi by about a tenth.", "Spin–orbit coupling is left out, which can move the gradients at and beside Bi. In our tests it moved some heavy elements' by next to nothing, and Bi's in Bi₂Se₃ by over half."], "caution": "Some of these results are doubtful; see the notes after them.", "values": {"sites": {"Ca": {"Vzz_1e21_V_per_m2": -2.68, "asymmetry": 0.44, "isotope": "43Ca", "quadrupole_coupling_size_MHz": 2.65, "highest_NQR_line_MHz": 0.556}, "La": {"Vzz_1e21_V_per_m2": -11.6, "asymmetry": 0.0, "isotope": "139La", "quadrupole_coupling_size_MHz": 57.7, "highest_NQR_line_MHz": 12.4}, "Bi1": {"Vzz_1e21_V_per_m2": 9.0, "asymmetry": 0.0, "Vzz_axis": "along c", "isotope": "209Bi", "quadrupole_coupling_size_MHz": 91.9, "highest_NQR_line_MHz": 15.3}, "Bi2": {"Vzz_1e21_V_per_m2": 2.35, "asymmetry": 0.0, "Vzz_axis": "along c (towards a neighbouring La)", "isotope": "209Bi", "quadrupole_coupling_size_MHz": 23.9, "highest_NQR_line_MHz": 3.99}, "O": {"Vzz_1e21_V_per_m2": -1.53, "asymmetry": 0.0, "isotope": "17O", "quadrupole_coupling_size_MHz": 0.95, "highest_NQR_line_MHz": 0.285}}}, "structure": {"cell": {"a": 4.76, "c": 25.941}, "sites": [["Ca", "8g", 0, 0.5, 0.0822], ["La", "4e", 0, 0, 0.3089], ["Bi", "2a", 0, 0, 0], ["Bi", "4e", 0, 0, 0.1761], ["O", "4e", 0, 0, 0.3995]], "relaxed_in": "r²SCAN+rVV10", "starting_structure": "a calculated one from the Alexandria database"}, "ground_state": {"method": "r²SCAN+rVV10", "program": "dft", "energy_above_hull_meV_per_atom": 30, "magnetic_order": "none"}, "notes_on_the_results": {"notes": ["By Löwdin's projections, Bi1's p orbital along the axis of Vzz holds 1.37 electrons, and the two across it 1.45 each on average; Bi2's p orbital along the axis of Vzz holds 1.37 electrons, and the two across it 1.31 each on average. These counts move charge from anions to cations, so they compare only between sites with like neighbours, and to about 0.03 electron. In our tests an imbalance of under 0.2 electron followed the gradient poorly.", "At Ca, La and O, a coarser mesh of k-points may change the gradient by up to a quarter, or by 0.04 × 10²¹ V/m² where it is small."]}, "run_times": {"this_property": ["r²SCAN+rVV10 single point with electric field gradients (11 atoms, 675 k-points, 800 eV cutoff): 36 s on 16 vCPUs (AMD EPYC).", "r²SCAN+rVV10 single point with electric field gradients (11 atoms, 288 k-points, 800 eV cutoff): 72 s on 4 vCPUs (AMD EPYC).", "r²SCAN+rVV10 single point (11 atoms, 288 k-points): 33 s on 4 vCPUs (AMD EPYC).", "Together these used 17 vCPU-minutes."]}}